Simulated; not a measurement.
{"step": "SiH3N(CH3)2* → N(CH3)2* + SiH3*", "face": "hexagonal MoSi₂(10-11)", "about": "Part of a network of reactions for the thermal atomic layer deposition of MoSi2 on itself. The slab was cut from the crystal at rev-vdW-DF2's lattice (a = 4.612, c = 6.600 Å), and is 6.8 Å thick, with its lowest 45% of atoms held and Si outermost. In rev-vdW-DF2 it had the lowest surface energy, by only 0.7%, of 24 endings of 6 low-index faces that aren't polar, each in its smallest cell, at chemical potentials midway between those of the film's equilibria with its two neighbouring solids. In rev-vdW-DF2's tests of this slab with Cl, CO and an adatom, a finer k-mesh than the energies' moved an energy of adsorption by up to 0.02 eV (1.5%), a wider cell (where the site was the same) by 0.02 eV (1.3%), and more held layers by 0.03 eV (2.0%), where the percentages are of those energies' mean size. The solid MoSi2 of a cycle's reactions is the usual form, against which this one's static energy is +0.028 eV an atom in rev-vdW-DF2. The film is taken to be this form of the crystal, though it may grow in another, or be amorphous.", "method": "Plane-wave PAW DFT in our DFT code. rev-vdW-DF2 made the structures and vibrations, from starts that learned potentials proposed, and r²SCAN+rVV10, optB88-vdW and RPBE are single points on those structures. optB88-vdW is close kin to rev-vdW-DF2, so their agreement shows little, and RPBE has no dispersion, so it binds large fragments too weakly. A star marks what is adsorbed. Each fragment is alone in its cell on a clean face, where a film that grows is crowded and rough. Energies are electronic, with no zero-point energy unless they say so. The slab is Mo18Si42, with its lowest 27 atoms held, in a cell of 1.07 nm² by 25 Å, with a dipole correction. Its k-mesh is 2×2 shifted for structures and 3×3 for energies, which are extrapolated from a Gaussian smearing of 0.2 eV. Each energy had a search for lower electronic states. rev-vdW-DF2's also tested for a magnet, and the other methods have spin only where it found one. Wavenumbers are with the slab held still, so by the reduced mass the stretch of a bond to one of its atoms is too low, by up to about half where that atom is much the lighter. Reactants and products are each at their lowest found, and apart, from runs that aren't among those timed here. For a metal complex that any cycle doses, a whole silane, H2, O2, O3 and N2O, that is only among the forms in which it lands from the gas. Free molecules and solids were relaxed in rev-vdW-DF2 too, in cells and meshes of their own, and each method has one cutoff for them and the slab. Atoms count as bonded within 1.22 times the sum of their covalent radii plus 0.1 Å, and hollows of different stacking aren't told apart.", "search": "The learned potential PET-MAD began 18 scans and 40 guesses with the bonds half made, and refined the lowest, which it also tried at 24 other places. Another learned potential climbed from 32 copies of the lowest tops. DFT tried 4 of the lowest paths, and a lower one may exist. Moves between sites and conformers are taken to be faster than the step. One calculator jumped between all these structures, which is the likely cause of any warning on its trajectory's energy.", "known_errors": ["Against 15 barriers of small molecules on Ru, Rh, Ir and NiAl, derived from measurements (three are those of functionals that match molecular beams, one of them RPBE), the mean absolute error was 0.41 eV (46% of the mean size) in rev-vdW-DF2, 0.50 (55%) in r²SCAN+rVV10, 0.35 (39%) in optB88-vdW and 0.16 (18%) in RPBE. On average rev-vdW-DF2 put the 7 from the gas 0.56 eV (77%) too low, the 5 splittings on the surface 0.29 eV (31%) too low and the 3 recombinations 0.28 eV (22%) too high. In rev-vdW-DF2, 29 differences between them of over 0.2 eV (0.87 on average) were 58% off, and 86% had the right sign. So rev-vdW-DF2 missed our pass mark (0.2 eV and 25%, with differences under 50% off and 85% right in sign). RPBE met it. Trends between faces are barely tested. No measured case had a halogen, a precursor or a large ligand, or was on Mo or a silicide.", "A random 162 steps were searched again on PET-MAD alone, about three times as hard and from another seed. In rev-vdW-DF2 its top was over 0.1 eV lower (about 14% of a typical barrier) in 24, and that much higher in 11. Only 10 of the lower ones were converged saddles that lead to the products, and those were at most 0.5 eV lower.", "As a test of the program alone, VASP made r²SCAN+rVV10 single points on the same structures for 1099 steps of smaller fragments without spin. Its barriers differed from our DFT code's by a mean 0.004 eV (0.6% of their mean size), and by at most 0.03."], "outcome": "The top is a saddle that was converged on DFT's forces, with a negative curvature along its mode. DFT relaxations from its two sides gave the structures before and after it. Those could stop at 0.05 eV/Å, so either may be a shelf and no true minimum.", "top_above_the_reactants_eV": {"rev-vdW-DF2": 0.47, "r²SCAN+rVV10": 0.39, "optB88-vdW": 0.54, "RPBE": 0.54, "range": "0.15 eV, 31% of their mean size (0.15 eV without RPBE)"}, "top_above_the_free_molecule_eV": {"rev-vdW-DF2": -0.24, "r²SCAN+rVV10": -0.35, "optB88-vdW": -0.22, "RPBE": 0.81, "range": "1.16 eV, 286% of their mean size (0.13 eV without RPBE)", "signs": "differ, but only by RPBE's"}, "reaction_energy_eV": {"rev-vdW-DF2": -0.91, "r²SCAN+rVV10": -1.11, "optB88-vdW": -0.74, "RPBE": -0.73, "range": "0.38 eV, 44% of their mean size (0.37 eV without RPBE)", "signs": "agree"}, "rates": {"about": "By transition-state theory, at kT/h over the highest in free energy of the top and the two sides, with no tunnelling, diffusion or count of equivalent paths. Where two fragments meet, a constant is per site, and is to be multiplied by both coverages. The adsorbate's atoms vibrate harmonically on a rigid slab, with imaginary modes and those under 50 cm⁻¹ raised to that, which understates the entropy of what is loosely bound.", "°C": [200, 300, 400], "forward": {"rev-vdW-DF2_zero_point_change_to_the_top_eV": -0.02, "rev-vdW-DF2_prefactor_over_the_top_at_300_°C_per_s": "7.7e+11", "log10_rate_constant_per_s": {"rev-vdW-DF2": [7.1, 7.9, 8.5], "r²SCAN+rVV10": [7.9, 8.6, 9.1], "optB88-vdW": [6.3, 7.3, 8.0], "RPBE": [6.3, 7.3, 8.0], "range": [1.6, 1.3, 1.1], "range_without_RPBE": [1.6, 1.3, 1.1]}}, "backward": {"rev-vdW-DF2_zero_point_change_to_the_top_eV": 0.05, "rev-vdW-DF2_prefactor_over_the_top_at_300_°C_per_s": "5.8e+12", "log10_rate_constant_per_s": {"rev-vdW-DF2": [-2.4, 0.2, 2.1], "r²SCAN+rVV10": [-3.7, -0.9, 1.2], "optB88-vdW": [-1.4, 1.1, 2.8], "RPBE": [-1.3, 1.2, 2.9], "range": [2.4, 2.1, 1.7], "range_without_RPBE": [2.3, 2.0, 1.6]}}, "from_the_gas": {"about": "Of an ideal gas that is trapped at every collision, and then either leaves or takes this step, on 15 sites a nm².", "collisions_per_site_and_s_at_10_Pa": [9300.0, 8500.0, 7800.0], "log10_chance_per_collision": {"rev-vdW-DF2": [-3.6, -3.9, -4.0], "r²SCAN+rVV10": [-2.4, -2.9, -3.2], "optB88-vdW": [-3.8, -4.0, -4.2], "RPBE": [-14.8, -13.1, -11.9], "range": [12.4, 10.2, 8.7], "range_without_RPBE": [1.4, 1.1, 1.0]}}}, "in_rev-vdW-DF2": {"apart": {"SiH3N(CH3)2*": "N to 1 Si", "N(CH3)2*": "N to 2 Si", "SiH3*": "Si to 1 Mo and 1 Si; H to 1 Mo"}, "along_the_path": {"before": {"eV_against_the_top_on_the_structures_mesh": -0.29, "parting_N5–Si10_Å": 1.84, "bonded": "N to 1 Si"}, "top": {"eV_against_the_top_on_the_structures_mesh": 0.0, "parting_N5–Si10_Å": 2.0, "bonded": "N to 1 Si; Si to 1 Si"}, "after": {"eV_against_the_top_on_the_structures_mesh": -0.55, "parting_N5–Si10_Å": 3.02, "bonded": "N to 1 Si; Si to 1 Si"}}, "at_the_top": {"bonds_to_the_slab_Å": {"N5–Si(s)": [1.92], "Si10–Si(s)": [2.71]}, "own_bonds_Å": {"C1–N5": 1.5, "N5–C6": 1.5, "N5–Si10": 2.0, "Si10–H11": 1.51, "Si10–H12": 1.49, "Si10–H13": 1.51}, "bader_charge_e": -0.25, "bader_charges_e": {"C1": 0.25, "N5": -1.45, "C6": 0.25, "Si10": 2.43}, "work_function_eV": {"clean": 5.07, "with_it": 4.29}, "largest_move_of_a_slab_atom_Å": 0.22, "wavenumbers_cm-1": "218i 57 74 93 200 224 225 262 270 287 325 432 479 544 691 838 856 891 974 1053 1066 1084 1143 1191 1376 1400 1420 1428 1441 1444 2006 2049 2190 2929 2931 3005 3007 3022 3031", "structure_Å": "C1 0.00 0.00 2.41; H2 -0.44 0.97 2.12; H3 1.04 -0.04 2.05; H4 -0.02 -0.11 3.50; N5 -0.78 -1.13 1.80; C6 -2.17 -1.10 2.37; H7 -2.11 -1.25 3.46; H8 -2.65 -0.14 2.15; H9 -2.76 -1.91 1.92; Si10 0.06 -2.83 2.43; H11 -0.14 -2.32 3.84; H12 -1.01 -3.81 2.13; H13 1.39 -3.52 2.63; Si(s) -0.85 -0.84 -0.10; Si(s) 1.13 -2.81 -0.06"}}, "notes": ["SiH3N(CH3)2* is taken as it lands from the gas, with no full bond from its Si to the slab. A form with one may be much lower, and may be the one in which it lands on another face.", "In RPBE the reactant lies above the free molecule at this structure, so that method's rates here mean little."], "run_times": ["a search for a fragment's poses with the learned potential PET-MAD (73 atoms): 745 s on 16 vCPUs (Intel Xeon).", "a search for a step's saddles with the learned potential PET-MAD (73 atoms): 1,762 s on 16 vCPUs (AMD EPYC).", "rev-vdW-DF2 search for a saddle and its ends in our DFT code, with the learned potential PET-MAD choosing the steps, 2 runs (73 atoms): 847 to 1,082 s each on 16 vCPUs (Intel Xeon).", "rev-vdW-DF2 relaxation of a slab in our DFT code (60 atoms): 35 s on 16 vCPUs (Intel Xeon).", "rev-vdW-DF2 single point on a slab in our DFT code, with a search for lower electronic states, 3 runs (60 to 73 atoms): 21 to 297 s each on 16 vCPUs (AMD EPYC, Intel Xeon).", "r²SCAN+rVV10 single point on a slab in our DFT code, with a search for lower electronic states, 2 runs (60 to 73 atoms): 94 to 199 s each on 16 vCPUs (Intel Xeon).", "optB88-vdW single point on a slab in our DFT code, with a search for lower electronic states, 2 runs (60 to 73 atoms): 38 to 44 s each on 16 vCPUs (Intel Xeon).", "RPBE single point on a slab in our DFT code, with a search for lower electronic states, 2 runs (60 to 73 atoms): 33 to 37 s each on 16 vCPUs (AMD EPYC, Intel Xeon).", "searches for saddles and their ends with a learned potential, and not DFT (73 atoms): 20 s on one shared H100.", "rev-vdW-DF2 force constants of an adsorbate by finite differences in our DFT code, 3 runs (73 atoms): 202 to 1,090 s each on 16 vCPUs (AMD EPYC, Intel Xeon)."]}